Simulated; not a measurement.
{"formula": "C7H7Cl2CuN7", "space_group": "P-1", "property": "magnetic ground state among collinear orders", "method": {"name": "r²SCAN+rVV10", "program": "dft", "known_error": "On insulators without a U in our tests, it told rightly whether a magnet has a net moment or is an antiferromagnet in 124 of 135, missed measured ordered moments by 0.4 μB on average, and gave an order to 9 of 22 that really have none. Its competing phases and elements may have used any of our builds. Put on one zero, their energies agreed within 0.13 meV per atom in nine of ten, but about one magnetic run in fifty ended in another state."}, "notes": ["The moments are spins alone, and a site's is that within a sphere whose radius is about 0.4 of its atom's shortest bond.", "A label such as N3 counts that element's sites, in the structure's order.", "Without a U, the gap in r²SCAN+rVV10 of a compound with moments on an open d shell can be several times too narrow."], "caution": "Some of these results are doubtful; see the notes after them.", "values": {"magnetic_order": "ferromagnetic", "kind_of_order_is_decided_in_this_method": false, "net_moment_μB_per_formula_unit": 1.0, "magnetisation_T": 0.041, "site_moments_μB": {"Cu": 0.6, "N3": 0.06, "Cl1": 0.07, "Cl2": 0.05}, "list_of_orders": [{"order": "parallel spins", "energy_meV_per_magnetic_atom": 0}, {"order": "spins opposed in none of the Cu–Cu pairs at 5.44 Å, none at 6.20 Å and 1/4 at 7.00 Å", "energy_meV_per_magnetic_atom": 0.0}, {"order": "spins opposed in none of the Cu–Cu pairs at 5.44 Å, none at 6.20 Å and all at 7.00 Å", "energy_meV_per_magnetic_atom": 0.1}, {"order": "spins opposed in none of the Cu–Cu pairs at 5.44 Å, all at 6.20 Å and half at 7.00 Å", "energy_meV_per_magnetic_atom": 0.1}, {"order": "spins opposed in all of the Cu–Cu pairs at 5.44 Å, none at 6.20 Å and none at 7.00 Å", "energy_meV_per_magnetic_atom": 0.2}]}, "structure": {"cell": {"a": 6.998, "b": 8.844, "c": 10.189, "alpha": 110.16, "beta": 92.14, "gamma": 105.86}, "sites": [["Cu", "2i", 0.1871, 0.1978, 0.2673], ["C", "2i", 0.02, 0.8213, 0.1946], ["C", "2i", 0.2377, 0.8823, 0.2536], ["C", "2i", 0.3365, 0.774, 0.2732], ["C", "2i", 0.3647, 0.9879, 0.6318], ["C", "2i", 0.3803, 0.7007, 0.6208], ["C", "2i", 0.4715, 0.887, 0.6561], ["C", "2i", 0.463, 0.1589, 0.6673], ["N", "2i", 0.0246, 0.0427, 0.8414], ["N", "2i", 0.1881, 0.0768, 0.9112], ["N", "2i", 0.3331, 0.0475, 0.2897], ["N", "2i", 0.332, 0.0897, 0.9743], ["N", "2i", 0.384, 0.526, 0.8674], ["N", "2i", 0.4326, 0.5847, 0.7868], ["N", "2i", 0.491, 0.3547, 0.298], ["H", "2i", 0.014, 0.2942, 0.8994], ["H", "2i", 0.0697, 0.2051, 0.7253], ["H", "2i", 0.2078, 0.9313, 0.5854], ["H", "2i", 0.2257, 0.6697, 0.6417], ["H", "2i", 0.2555, 0.6408, 0.2433], ["H", "2i", 0.3794, 0.6302, 0.5087], ["H", "2i", 0.3816, 0.2382, 0.6461], ["Cl", "2i", 0.0372, 0.3346, 0.1754], ["Cl", "2i", 0.1225, 0.2879, 0.501]], "relaxed_in": "r²SCAN+rVV10", "starting_structure": "a measured one from the Crystallography Open Database"}, "ground_state": {"method": "r²SCAN+rVV10", "program": "dft", "energy_above_hull_meV_per_atom": 389}, "notes_on_the_results": {"notes": ["By their coarse meshes of k-points, the list's energies can be several meV off.", "The lowest orders that were compared lie within 1 meV per magnetic atom of each other, so in this method the crystal would order only below about 10 K, if at all, unless other pairs of spins couple more strongly.", "Its volume ends 5% smaller than in the measured structure from which it began. The calculation leaves out thermal and zero-point expansion.", "The magnetic order is undecided, since the lowest states are too close to rank with confidence. One of them has opposed spins and no net moment, and the values are for another.", "This is the lowest state found from 17 collinear starts. The list's distances and energies, per Cu, are from rougher runs with fewer k-points, on the structure relaxed from parallel spins. With the full k-points, and relaxed only where that promised a gain, the best other state lies within 0.1 meV per Cu of it. In the rougher runs, an opposed order at +0.3 meV per Cu has a gap in r²SCAN+rVV10 that is 0.09 eV wider than parallel spins'. The list leaves out further states, from +0.1 up."]}}